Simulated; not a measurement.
{"formula": "ZrSi2", "space_group": "Fddd", "property": "relaxed structure and formation energy", "method": {"name": "r²SCAN", "program": "dft", "known_error": "On alloys and other crystals with few anions or none in our tests, it missed measured formation enthalpies by 0.05 eV per atom and volumes by 1.5% on average. Its competing phases and elements may have used one too. Put on one zero, their energies agreed within 0.13 meV per atom in nine of ten, but about one magnetic run in fifty ended in another state."}, "notes": ["A learned potential took the relaxation's first steps, and DFT finished it. No distortion of lower symmetry was looked for, except any that an order of spins or orbitals brings, so the crystal may be unstable against one.", "The hull is built from a list of measured and predicted phases of these elements, in the same method. Most of those were relaxed by a learned potential and then loosely by DFT, which in a few left the potential's cell as it was.", "In our tests the cohesive energies of 22 transition metals missed by 0.4 eV per atom on average, and a compound carries its elements' errors in proportion.", "The states at the Fermi level are averaged over about 0.1 eV.", "The formation energy is relative to ω-Zr (lower in r²SCAN than its usual form) and diamond Si."], "values": {"formation_energy_eV_per_atom": -0.526, "energy_above_hull_meV_per_atom": 131, "cohesive_energy_eV_per_atom": 5.53, "band_gap_eV": 0.0, "states_at_fermi_level_per_eV_per_atom": 0.32, "unenhanced_sommerfeld_coefficient_mJ_per_K2_per_mol_of_atoms": 0.75, "density_g_per_cm3": 4.92, "volume_Å3_per_atom": 16.59, "magnetic_order": "none", "dimensions_of_bonding": 3, "is_polar": false, "nearest_neighbours_Å": {"Si–Si": 2.62, "Zr–Si": 2.71}, "neighbours": {"Zr": "10 Si (4 at 2.71, 4 at 2.88 and 2 at 3.02 Å) and 4 Zr at 3.37 Å", "Si": "3 Si (2 at 2.62 and 1 at 2.66 Å) and 5 Zr (2 at 2.71, 2 at 2.88 and 1 at 3.02 Å)"}, "lowest_mixture_of_other_formulas": [{"formula": "ZrSi", "space_group": "Cmcm", "share_of_atoms": 0.667, "formation_energy_eV_per_atom": -0.98, "structure_is_from": "the Materials Project"}, {"formula": "Si", "share_of_atoms": 0.333}], "energy_above_that_mixture_meV_per_atom": 127}, "measured": ["Measured on ZrSi2 (phase not stated): band gap 0 eV (metallic, no gap).", "Measured on ZrSi2 (Cmcm): band gap 0 eV (metallic, no gap).", "Measured on ZrSi2 (phase not stated): density 4.88 g/cm³ (orthorhombic).", "Measured on ZrSi2 (Cmcm): density 4.9 g/cm³ (300 K).", "Measured on ZrSi2 (Cmcm): formation enthalpy -159.41 kJ/mol (298 K).", "Measured on ZrSi2 (Cmcm): formation enthalpy -159 kJ/mol (298 K).", "Measured on ZrSi2 (C49, Cmcm): formation enthalpy -159 kJ/mol (298 K).", "Measured on ZrSi2 (Cmcm): volume 16.71 Å³/atom (diffraction).", "Measured on ZrSi2 (Cmcm): volume 16.79 Å³/atom (diffraction)."], "structure": {"origin_choice": 2, "cell": {"a": 5.105, "b": 8.697, "c": 8.968}, "sites": [["Zr", "8a", 0.125, 0.125, 0.125], ["Si", "16f", 0.125, 0.4723, 0.125]], "relaxed_in": "r²SCAN", "before_relaxation": {"source": "a calculated one from the Alexandria database", "space_group": "Fddd", "origin_choice": 2, "cell": {"a": 5.106, "b": 8.693, "c": 9.01}, "sites": [["Zr", "8a", 0.125, 0.125, 0.125], ["Si", "16f", 0.125, 0.4704, 0.125]]}}, "notes_on_the_results": {"notes": ["The crystal lies 131 meV per atom above another structure of this formula, a measured one (COD 1532424) in space group Cmcm. That structure has a formation energy of −0.658 eV per atom and 16.8 Å³ per atom, and is listed with 6 atoms in its primitive cell. On its own mesh of k-points, that structure's gap is zero in r²SCAN.", "The relaxed crystal is itself among the listed phases, one built by analogy with a form of TiSi₂.", "No lower state came from starting with parallel spins."]}, "run_times": {"relaxation_and_ground_state": ["The learned potential PET-MAD, first guess at the structure, which DFT may not use (6 atoms): 8 s on 4 vCPUs (Intel Xeon).", "r²SCAN single point, 5 runs (6 atoms): from 7 s (105 k-points, spin-polarised) to 14 s (864 k-points) on 4 vCPUs (AMD EPYC), summing to 51 s.", "r²SCAN relaxation (6 atoms, 360 k-points, 5 steps): 11 s on 4 vCPUs (AMD EPYC).", "r²SCAN single point with band energies (6 atoms, 8×8×8 k-mesh, bands at 367 k-points): 8 s on 16 vCPUs (AMD EPYC).", "Together these used 6.8 vCPU-minutes."]}}